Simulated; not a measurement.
{"formula": "FeNi", "space_group": "Pnma", "property": "orbital make-up of the electronic states", "method": {"name": "r²SCAN, with Löwdin's projections of the states", "program": "our DFT code", "known_error": "In our tests on 61 crystals, our DFT code and VASP agreed within 0.05 eV on a centre and 1 point on a share nine times in ten, but another choice of orbitals often changes a share by 10 to 60% of itself, and typically moves a centre by 0.1 eV, or by 0.3 for an early metal's d and 0.7 for a metal's p."}, "notes": ["Our DFT code projects the states on free atoms' orbitals, made orthogonal by Löwdin's method, and our own script averages over energy, so counts and shares are approximate.", "A shell's centre is the mean energy of the middle 80% of its filled states, over all its element's atoms, and its marks are the means around their 10% and 90% points. Its count includes its share of the bonds, so a formally empty shell has one too.", "Energies are from the Fermi level, and states are counted down to −12 eV. A shell may have gaps between its marks, so its centre is a mean and needn't be a level. Weight in a distant band can pull a mark far out, and the centre too.", "Densities of states are of both spins, and are converged to about 5%, except beside narrow peaks and in dips. Those at the Fermi level are averaged over about 0.1 eV, so beside a steep edge they take in its tail.", "The rest of the states lies in shells that aren't named, such as most elements' outer s, or in no orbital, as between the atoms. Most metals' empty p shells aren't projected on, so their neighbours' counts and shares take in part of that weight.", "The remaining notes are on the crystal's structure and ground state.", "r²SCAN puts the magnetic metals Cr, Fe and Co too low in energy beside many of their compounds, so one that has been made can seem unstable, most of all where that element is among its competing phases.", "r²SCAN can give a metal moments that are too large, or that the real one lacks, and can choose the wrong order."], "caution": "The crystal's structure or ground state is in some doubt; see the notes after the results.", "values": {"filled_shells": {"Fe 3d": {"electrons_per_atom": 6.7, "centre_eV": -3.09, "lower_mark_eV": -5.1, "upper_mark_eV": -0.9}, "Ni 3d": {"electrons_per_atom": 8.8, "centre_eV": -2.4, "lower_mark_eV": -4.3, "upper_mark_eV": -1.0}}, "states_at_the_fermi_level_per_eV_per_atom": 0.74, "mean_states_per_eV_per_atom_in_ranges_from_the_fermi_level": {"−1.5 to 0 eV": 1.25, "−0.3 to 0 eV": 0.84, "0 to 0.3 eV": 0.47, "0 to 1.5 eV": 0.79}, "shares_at_the_fermi_level_percent": {"Fe 3d": 49, "Ni 3d": 36, "the rest": 15}, "states_at_the_fermi_level_per_eV_per_atom_of_its_element": {"Fe 3d": 0.73, "Ni 3d": 0.53}}, "structure": {"cell": {"a": 8.862, "b": 4.135, "c": 4.918}, "sites": [["Fe", "4c", 0.0677, 0.25, 0.2421], ["Fe", "4c", 0.3161, 0.25, 0.4892], ["Ni", "4c", 0.0807, 0.25, 0.7498], ["Ni", "4c", 0.3321, 0.25, 0.9874]], "relaxed_in": "r²SCAN", "starting_structure": "a calculated one from the Alexandria database"}, "ground_state": {"method": "r²SCAN", "program": "our DFT code", "energy_above_hull_meV_per_atom": 52, "magnetic_order": "ferromagnetic"}, "notes_on_the_results": {"notes": ["Within 1.5 eV of the Fermi level the density of states, per eV and atom and averaged over about 0.1 eV, is highest (3.14) at −1.40 eV. It stays above half of that from −2.03 to −1.18 eV, which reaches beyond those 1.5 eV. Within 1.5 eV of the Fermi level it is lowest (0.38) at +0.25 eV.", "The remaining notes are on the crystal's structure and ground state.", "The crystal lies 52 meV per atom above another structure of this formula, a measured one (COD 9010017) in space group P4/mmm."]}, "run_times": {"this_property": ["Our DFT code, r²SCAN single point with density of states (16 atoms, 252 k-points, 1,792-point k-mesh for the density of states, spin-polarised): 3.9 min on 16 vCPUs (Intel Xeon)."]}}